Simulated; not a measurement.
{"property": "capture of carriers at a defect's level", "host": "α-Al₂O₃", "formula": "Al2O3", "space_group": "R-3c", "defect": "C on a site of Al next to Hf on a site of Al", "symbol": "C_Al–Hf_Al", "level": "(0/-1)", "series": ["Capture at the levels of C_Al–Hf_Al in α-Al₂O₃", "Capture at the (0/-1) level of C_Al in α-Al₂O₃, alone and with a neighbouring defect", "Capture at the (0/-1) level of Hf_Al in α-Al₂O₃, alone and with a neighbouring defect"], "method": "Every value is calculated by DFT, and not measured, in our plane-wave PAW DFT code. Each is under its method's name: the screened hybrid HSE06; DD-r²SCAN, which is r²SCAN with a share of 1/ε∞ = 0.322 of unscreened exact exchange; the middle-range hybrid HISS; or plain r²SCAN, whose gap is too narrow. The cell has 190 sites, on r²SCAN's lattice, with one mean-value k-point and smooth cutoffs centred on 510 eV (HSE06 and HISS) and 540 eV (DD-r²SCAN and r²SCAN). Each charge's start came from a search of many sites, shapes and spins in r²SCAN and HSE06, on an earlier build. HSE06 relaxed those starts. To find two states that a downhill path joins, one charge's structure is then given the other charge and relaxed. Each method relaxed both states at those spins, and followed each along the line through the minima, with closed shells kept unpolarised. Lower electronic states were searched for at both minima's structures, and not at the other points. The points take a looser SCF tolerance than the default, which moved a test's energy by under 0.2 meV. Where the carrier leaves its orbital on the defect, the difference of the two curves is extended as a straight line. Levels have Kumagai and Oba's correction (Phys. Rev. B 89, 195205), and count from that method's own band edges. The ions beyond the cell are added, as a second vibration that a point charge displaces, to the relaxation energies, Huang–Rhys factors, light, barriers and cross-sections. Cross-sections follow Alkauskas, Yan and Van de Walle (Phys. Rev. B 90, 075202), on each method's anharmonic curves. All take HSE06's electron–phonon coupling with the bands within 26 meV of the edge, uncorrected for the cell's charge, and a point charge's Sommerfeld factor at HSE06's harmonic mean mass. That analysis is by our own code. There is no spin–orbit coupling, dispersion term, vibrational entropy or narrowing of the gap by vibrations.", "lab_check": {"result": "This kind missed most of the marks that were set before it was compared with measurements. Only its levels passed. The figures are HSE06's, mostly for Si, Ge and GaN, and no gate oxide or silicon nitride was checked.", "levels": "Passed in HSE06 and DD-r²SCAN, and missed in the other two. 55 of 57 were found, and missed by 0.13 eV on average (10% of the gap), and by up to 0.67. DD-r²SCAN's missed by 0.13, HISS's by 0.18 and r²SCAN's by 0.28. Differences within a host missed by 0.14 eV, which is 90% of their mean size, though those over 0.2 eV had the right sign in 93% of pairs. The only three in oxides (Ga₂O₃ and ZnO) were all about 0.4 eV too shallow (34 to 71% of their depth). HSE06's gaps of GaN and AlN are 8% too narrow, and the other hybrids' 5 to 16% too wide. Oxides' gaps may be further off.", "relaxation_energies": "Missed. 20 were too large by 0.17 eV on average (53% of the measured mean), as an offset and not a factor, and the other hybrids' were larger still. In GaN about 0.07 eV of that comes from how the measured ones are defined. Changes within a host were good to 28%, and those over 0.1 eV had the right sign in 96% of pairs. Ten phonon energies were 37% too low, largely as they leave out the ions beyond the cell.", "light": "Missed. All 16 energies were too low, by 0.45 eV on average (17%; DD-r²SCAN's missed by 12% and HISS's by 11%) and by up to 1.3 in ZnO, though changes over 0.2 eV within a host all had the right sign. Ten widths in GaN were within 11% on average, but their order was unreliable.", "cross_sections": "Missed badly. 30 of 44 got a value. The 16 that release under three times their relaxation energy were off by a median factor of 10, and by up to 10⁵. The other 14 were off by a median factor of about 6,000, and by up to 10¹⁰ or more, nearly all too low, as were all 7 at attractive centres.", "barriers": "Missed. The cross-sections' own had a value for only 11, which missed by 0.02 eV on average, or as much as their size. Of the 16 classical barriers on the curves, 8 were under 0.1 eV, and the rest were 0.12 to 2.3 eV. So a high barrier or a small cross-section here doesn't show that the real capture is slow."}, "known_error": "A random sample, of 69 levels of 25 defects, was repeated in HSE06 in a cell about twice as large, at one k-point. In gaps over 2 eV the levels moved by 0.3% of the gap on average, the relaxation energies by 1.5% of their mean and the barriers by 5% of theirs. In narrower gaps those were 1.3%, 7% and 27%, the last mostly in a few cases. Cross-sections typically moved under twofold, but at worst by over 10⁵ (in Ge). By the later, fuller set of those repeats, about one in nine distances between the minima, and one in seven Huang–Rhys factors, moved by 10% or more. Searching 26 crossings in all coordinates changed their barriers by about 20% of their mean, and lowered 5 by over 0.1 eV. In a small cell, VASP's HSE06 repeated 172 sums of the two relaxation energies to 0.3% of their mean in the wider gaps, and to 0.5% in the narrower. In one more it ended in another electronic state, and was 55% higher. A barrier that rests on an extended curve is rough. Searching 61 defects again, with three times the random moves, found a lower state at 7 of their 183 stable charges (4%).", "definitions": "Q is the mass-weighted distance along the straight line from the higher charge's minimum (x = 0) to the lower's (x = 1). A charge's relaxation energy is its energy at the other's structure above its own minimum. Its phonon energy is from the cell's curvature along Q about that minimum, and its Huang–Rhys factor counts the phonons in its relaxation. A barrier on the curves is the least classical energy at which the two states meet, with the carrier at its band's edge. Tunnelling or a crossing off the line can make a real activation energy far lower, and a repulsive centre's field adds to it. Marcus's is (released − λ)²/4λ, for the mean relaxation energy λ, where the two are within twofold. A capture is inverted if it releases more than the final charge's relaxation energy. Light's energies are vertical ones, between the level and that band's edge. They're given where they lie in the gap and both charges keep the carrier on the defect, and don't show that it glows. A width is at half height, for a Gaussian. It takes one vibration along the line for all those in the cell, and so is narrower than they would give wherever soft and stiff ones both take part. A cross-section is for direct capture by many phonons alone, into one final structure, and is the coefficient over √(3kT/m), with the density-of-states mass. It leaves out capture through excited or hydrogen-like states, other vibrations, Auger capture and light, so a real one can be far larger. The carrier is taken to be in its band, though many oxides trap holes by themselves. A host's atom between the sites, with an empty site beside it, has sometimes just swung aside by about 1 Å, with its bonds whole. A small v is a vacancy.", "notes_with_values_in_HSE06_unless_they_name_another_method": ["Some of these results are doubtful; see the notes after them."], "band_gap_eV": {"HSE06": 8.11, "DD-r²SCAN": 10.15, "HISS": 9.45, "r²SCAN": 7.15}, "level_above_valence_band_eV": {"HSE06": 5.9, "DD-r²SCAN": 6.71, "HISS": 6.47, "r²SCAN": 4.92}, "distance_between_the_minima_u½Å": {"HSE06": 3.59, "DD-r²SCAN": 3.71, "HISS": 3.69, "r²SCAN": 3.49}, "longest_move_of_an_atom_Å": {"HSE06": 0.59, "DD-r²SCAN": 0.61, "HISS": 0.61, "r²SCAN": 0.57}, "part_of_each_relaxation_energy_from_ions_beyond_the_cell_eV": 0.39, "states": [{"charge": 0, "net_spin_μB": 0, "structure_in_HSE06": "One C lies between the sites, with 3 O at 1.46 Å and 1 Hf at 2.24 Å. One Hf lies on a 6-fold site of Al, with 6 O at 2.01 to 2.17 Å and 1 C at 2.24 Å. A 6-fold site of Al is empty, 1.40 Å from the C and 3.65 Å from the Hf. Those two atoms are 2.24 Å apart.", "relaxation_energy_eV": {"HSE06": 2.19, "DD-r²SCAN": 2.25, "HISS": 2.31, "r²SCAN": 2.05}, "phonon_energy_meV": {"HSE06": 72, "DD-r²SCAN": 72, "HISS": 76, "r²SCAN": 66}, "Huang_Rhys_factor": {"HSE06": 29.0, "DD-r²SCAN": 29.0, "HISS": 29.0, "r²SCAN": 29.0}}, {"charge": -1, "net_spin_μB": 1, "structure_in_HSE06": "One C lies between the sites, with 2 O at 1.43 to 1.46 Å and 1 Hf at 2.22 Å. One Hf lies on a 6-fold site of Al, with 6 O at 1.99 to 2.22 Å and 1 C at 2.22 Å. A 6-fold site of Al is empty, 1.41 Å from the C and 3.58 Å from the Hf. Those two atoms are 2.22 Å apart.", "relaxation_is_a_rough_one_from_an_extended_curve_in": "r²SCAN", "relaxation_energy_eV": {"HSE06": 2.55, "DD-r²SCAN": 2.85, "HISS": 2.7, "r²SCAN": 3.79}, "phonon_energy_meV": {"HSE06": 51, "DD-r²SCAN": 52, "HISS": 53, "r²SCAN": 51}, "Huang_Rhys_factor": {"HSE06": 46.0, "DD-r²SCAN": 51.0, "HISS": 48.0, "r²SCAN": 70.0}}], "electron_capture": {"reaction": "C_Al–Hf_Al(0) + e⁻ → C_Al–Hf_Al(-1)", "centre": "neutral", "energy_released_eV": {"HSE06": 2.22, "DD-r²SCAN": 3.44, "HISS": 2.97, "r²SCAN": 2.24}, "barrier_rests_on_an_extended_curve_in": "HSE06, DD-r²SCAN, HISS and r²SCAN", "barrier_on_the_curves_eV": {"HSE06": "0.2 to 0.3, by where the extension begins"}, "Marcus's_barrier_eV": {"HSE06": 0.0, "DD-r²SCAN": 0.08, "HISS": 0.02, "r²SCAN": 0.04}, "emitted_light_eV": {"DD-r²SCAN": 0.59, "HISS": 0.27}, "absorbed_light_that_frees_the_carrier_eV": {"HSE06": 4.4, "DD-r²SCAN": 5.68, "HISS": 5.29, "r²SCAN": 4.29}, "direct_multiphonon_cross_section_at_300_K_cm²": {"DD-r²SCAN": 4.4e-16, "HISS": 1.7e-17, "r²SCAN": 2.4e-17}, "its_range_among_the_hybrids_in_decades": 1.4, "in_HSE06": {"coupling_eV_per_u½Å": 0.052, "coupling_taken_at": "C_Al–Hf_Al(-1)", "Sommerfeld_factor_at_300_K": 1.0}}, "hole_capture": {"reaction": "C_Al–Hf_Al(-1) + h⁺ → C_Al–Hf_Al(0)", "centre": "attractive", "energy_released_eV": {"HSE06": 5.9, "DD-r²SCAN": 6.71, "HISS": 6.47, "r²SCAN": 4.92}, "barrier_on_the_curves_eV": {"HSE06": "not found, as the level stops moving", "DD-r²SCAN": "not found, as the level stops moving", "HISS": "not found, as the level stops moving", "r²SCAN": "not found, as the level stops moving"}, "Marcus's_barrier_eV": {"HSE06": 1.32, "DD-r²SCAN": 1.7, "HISS": 1.57, "r²SCAN": 0.34}, "emitted_light_eV": {"HSE06": 3.71, "DD-r²SCAN": 4.47, "HISS": 4.16, "r²SCAN": 2.86}, "its_width_at_0_K_eV": {"HSE06": 0.6, "DD-r²SCAN": 0.6, "HISS": 0.6, "r²SCAN": 0.61}, "absorbed_light_that_frees_the_carrier_eV": {"DD-r²SCAN": 9.56, "HISS": 9.17}, "no_cross_section": "The curves give none."}, "agreement_between_methods": {"the_level_lies": {"in the gap's upper half": "HSE06, DD-r²SCAN, HISS and r²SCAN"}, "the_electron's_capture_is": {"not inverted": "HSE06 and r²SCAN", "inverted": "DD-r²SCAN and HISS"}, "the_hole's_capture_is": {"inverted": "HSE06, DD-r²SCAN, HISS and r²SCAN"}, "range_of_λ_among_the_hybrids_as_percent_of_its_mean": 7}, "atoms_in_HSE06": {"orbital_that_takes_the_carrier": "By Löwdin's projections at x = 0.4 and one k-point, which can make like atoms differ, it has 47% on C1 (mostly p), 20% on O3 (mostly p) and 14% on Hf1 (mostly d), and 1% on the half of the atoms that is furthest from the defect.", "bonds_and_near_distances_that_change_most_Å_from_0_to_-1": ["O3–C1 1.463 → 2.340", "O3–Al2 2.185 → 1.822", "Al4–O3 2.097 → 1.829", "Al3–O3 1.959 → 1.762", "Al1–O1 2.186 → 2.014", "O13–Al2 2.068 → 2.210"], "columns": "atom | place at x = 0, in Å from the defect's middle | move to x = 1, in Å | moments at x = 0 and 1, in μB | Bader charges likewise", "nearest_atoms": ["C1 | 0.00 0.00 0.28 | 0.18 -0.25 0.02 | 0.00 0.60 | 1.00 0.53", "Hf1 | 0.00 0.00 -1.96 | 0.01 -0.03 0.07 | 0.00 0.04 | 2.62 2.61", "O1 | -0.65 -1.24 0.71 | 0.09 -0.19 0.02 | 0.00 0.08 | -1.42 -1.47", "O2 | 1.40 0.06 0.71 | 0.13 -0.15 0.03 | 0.00 0.08 | -1.42 -1.47", "O3 | -0.75 1.18 0.71 | -0.35 0.46 0.10 | 0.00 0.08 | -1.42 -1.67", "O4 | 0.88 1.71 -1.38 | -0.03 -0.01 0.05 | 0.00 0.00 | -1.61 -1.61", "O5 | 1.04 -1.61 -1.38 | 0.03 -0.07 -0.05 | 0.00 0.03 | -1.61 -1.61", "O6 | -1.92 -0.09 -1.38 | 0.02 0.02 0.05 | 0.00 0.00 | -1.61 -1.60", "O7 | 0.78 -1.33 3.14 | 0.01 -0.02 0.00 | 0.00 0.00 | -1.71 -1.71", "O8 | 0.76 1.34 3.14 | -0.01 -0.01 -0.01 | 0.00 0.00 | -1.70 -1.70", "O9 | -1.54 -0.01 3.14 | 0.01 -0.01 -0.01 | 0.00 0.00 | -1.71 -1.71", "O10 | 1.51 -0.04 -3.52 | -0.01 0.01 0.01 | 0.00 0.00 | -1.65 -1.66", "O11 | -0.73 1.33 -3.52 | -0.01 -0.01 0.02 | 0.00 0.00 | -1.65 -1.66", "O12 | -0.79 -1.29 -3.52 | 0.00 0.01 0.01 | 0.00 0.00 | -1.65 -1.66", "Al1 | 0.06 -2.64 2.23 | 0.01 -0.01 -0.02 | 0.00 0.00 | 2.59 2.59", "Al2 | -2.32 1.26 2.23 | 0.08 0.03 -0.04 | 0.00 0.01 | 2.59 2.59", "Al3 | 0.05 2.80 -0.03 | -0.07 -0.01 0.07 | 0.00 0.01 | 2.59 2.59", "Al4 | -2.46 1.41 -0.48 | 0.00 0.09 0.06 | 0.00 0.00 | 2.58 2.59", "O13 | -3.05 2.60 0.83 | -0.19 0.12 -0.01 | 0.00 0.00 | -1.72 -1.72"]}, "curves_in_HSE06": {"columns": "x | Q in u½Å | the cell's energy in eV above its own minimum, of C_Al–Hf_Al(0) | of C_Al–Hf_Al(-1). Brackets mark a point that the curve leaves out, as one charge's electrons are changing their state there or before it, and a dash one that wasn't obtained.", "points": ["-0.41 | -1.45 | 2.677 | (5.079)", "-0.33 | -1.17 | 1.455 | (3.818)", "-0.23 | -0.84 | 0.617 | (2.925)", "-0.19 | -0.68 | 0.366 | (2.645)", "0.00 | 0.00 | 0.000 | (2.150)", "0.20 | 0.72 | 0.191 | (2.127)", "0.40 | 1.43 | 0.542 | 1.523", "0.60 | 2.15 | 0.914 | 0.673", "0.80 | 2.87 | 1.314 | 0.164", "1.00 | 3.59 | 1.791 | 0.000", "1.18 | 4.25 | 2.342 | 0.134", "1.39 | 4.99 | 3.127 | 0.592", "1.60 | 5.76 | 4.150 | 1.389", "1.84 | 6.59 | 5.505 | 2.584"]}, "host_crystal": {"primitive_cell_Å": ["-4.7596 0.0000 0.0000", "2.3798 -4.1219 0.0000", "-2.3798 1.3740 4.3321"], "supercell_matrix": [[-2, -3, -1], [0, 2, -1], [3, 0, -1]], "nearest_image_Å": 12.7, "means_over_directions_in_r²SCAN": {"optical_permittivity": 3.1, "static_permittivity": 10.1, "mean_longitudinal_optical_phonon_meV": 108}, "masses_of_one_band_and_valley_in_HSE06": {"electron": {"density_of_states": 0.38, "harmonic_mean": 0.38}, "hole": {"density_of_states": 2.1, "harmonic_mean": 0.9}}}, "notes_on_the_results": {"notes_with_values_in_HSE06_unless_they_name_another_method": ["In C_Al–Hf_Al(0), C has left its site.", "In C_Al–Hf_Al(-1), C has left its site.", "C_Al–Hf_Al(-1) is never the lowest charge (a negative U), by at least 0.04 eV: 0 and -2 are equal at 5.86 eV from the valence band's edge.", "In HSE06, DD-r²SCAN, HISS and r²SCAN the level stops moving along the line before it reaches the valence band. An excited state, which an extended curve may follow, or other motions could still take it there, so this doesn't show that holes are captured slowly.", "In HSE06, DD-r²SCAN, HISS and r²SCAN the carrier changes its orbital on the defect between the minima. The curves keep to one orbital, so barriers beyond that change are less sure.", "In DD-r²SCAN and HISS an atom moves by over 0.6 Å, so one straight vibration describes the change only roughly."]}, "run_times": ["HSE06 relaxation and search for lower electronic states in our DFT code, 3 runs (190 atoms): 24 to 40 s each on one H100.", "HSE06 in our DFT code: both charges' relaxations, the points of both curves, and the searches for lower electronic states (190 atoms): 229 s on one H100.", "HSE06 relaxation of the perfect supercell, and band edges in the primitive cell, in our DFT code (190 atoms): 22 s on one H200.", "HSE06 electron–phonon couplings with the band edges in our DFT code (190 atoms): 95 s on one H100.", "DD-r²SCAN in our DFT code: both charges' relaxations, the points of both curves, and the searches for lower electronic states (190 atoms): 314 s on one H100.", "DD-r²SCAN relaxation of the perfect supercell, and band edges in the primitive cell, in our DFT code (190 atoms): 14 s on one H200.", "HISS in our DFT code: both charges' relaxations, the points of both curves, and the searches for lower electronic states (190 atoms): 405 s on one H100.", "HISS relaxation of the perfect supercell, and band edges in the primitive cell, in our DFT code (190 atoms): 28 s on one H200.", "r²SCAN in our DFT code: both charges' relaxations, the points of both curves, and the searches for lower electronic states (190 atoms): 892 s on 32 vCPUs (Intel Xeon 6975P-C).", "r²SCAN relaxation of the perfect supercell, and band edges in the primitive cell, in our DFT code (190 atoms): 12 s on 32 vCPUs (AMD EPYC)."]}